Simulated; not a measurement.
{"formula": "MgCdS2", "space_group": "P4/mmm", "property": "orbital make-up of the electronic states", "method": {"name": "r²SCAN, with Löwdin's projections of the states", "program": "our DFT code", "known_error": "In our tests on 61 crystals, our DFT code and VASP agreed within 0.05 eV on a centre and 1 point on a share nine times in ten, but another choice of orbitals often changes a share by 10 to 60% of itself, and typically moves a centre by 0.1 eV, or by 0.3 for an early metal's d and 0.7 for a metal's p."}, "notes": ["Our DFT code projects the states on free atoms' orbitals, made orthogonal by Löwdin's method, and our own script averages over energy, so counts and shares are approximate.", "A shell's centre is the mean energy of the middle 80% of its filled states, over all its element's atoms, and its marks are the means around their 10% and 90% points. Its count includes its share of the bonds, so a formally empty shell has one too.", "In our tests against measurement (in arXiv:1505.05245 and arXiv:2007.11150), r²SCAN put the d states of Zn and Cd 1.6 to 3.2 eV too high.", "Energies are from the valence-band top, and states are counted down to −17 eV. A shell may have gaps between its marks, so its centre is a mean and needn't be a level. Weight in a distant band can pull a mark far out, and the centre too.", "The shares of the highest filled and the lowest empty state are means over any states that are degenerate with them. Those within 0.3 eV can differ, since a flatter band nearby can outweigh that state."], "caution": "Some of these results are doubtful; see the notes after them.", "values": {"filled_shells": {"Cd 4d": {"electrons_per_atom": 10.0, "centre_eV": -8.01, "lower_mark_eV": -8.3, "upper_mark_eV": -7.5}, "S 3p": {"electrons_per_atom": 5.4, "centre_eV": -2.47, "lower_mark_eV": -4.8, "upper_mark_eV": -0.8}}, "shares_within_0.3_eV_of_the_valence_band_top_percent": {"S 3p": 91, "Cd 4d": 7, "the rest": 2}, "shares_within_0.3_eV_of_the_conduction_band_bottom_percent": {"S 3p": 4, "the rest": 96}, "shares_of_the_highest_filled_state_percent": {"S 3p": 91, "Cd 4d": 8, "the rest": 1}, "shares_of_the_lowest_empty_state_percent": {"the rest": 100}}, "structure": {"cell": {"a": 3.782, "c": 5.355}, "sites": [["Mg", "1a", 0, 0, 0], ["Cd", "1d", 0.5, 0.5, 0.5], ["S", "1b", 0, 0, 0.5], ["S", "1c", 0.5, 0.5, 0]], "relaxed_in": "r²SCAN", "starting_structure": "a calculated one from the Materials Project"}, "ground_state": {"method": "r²SCAN", "program": "our DFT code", "energy_above_hull_meV_per_atom": 69, "magnetic_order": "none"}, "notes_on_the_results": {"notes": ["The rest of the states lies in shells that aren't named, such as most elements' outer s, or in no orbital, as between the atoms. At the conduction-band bottom it is so large that the named shells are a poor description. Most metals' empty p shells aren't projected on, so their neighbours' counts and shares take in part of that weight.", "The remaining notes are on the crystal's structure and ground state.", "Another structure of this formula, one built by analogy in space group P-4m2, lies 51 meV per atom below the crystal.", "At its size, the gap in r²SCAN is typically 20 to 40% too narrow, by our tests, and can be under half the real one."]}, "run_times": {"this_property": ["Our DFT code, r²SCAN single point with density of states (4 atoms, 245 k-points, 2,475-point k-mesh for the density of states): 10 s on 4 vCPUs (Intel Xeon)."]}}